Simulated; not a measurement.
{"formula": "AgTi3Te6", "space_group": "R-3", "property": "relaxed structure and formation energy", "method": {"name": "r²SCAN+rVV10", "program": "dft", "known_error": "On compounds with a large volume per atom in our tests, it missed measured formation enthalpies by 0.06 eV per atom and volumes by 1.7% on average. Its competing phases and elements may have used any of our builds. Put on one zero, their energies agreed within 0.13 meV per atom in nine of ten, but about one magnetic run in fifty ended in another state."}, "notes": ["A learned potential took the relaxation's first steps, and DFT finished it. No distortion of lower symmetry was looked for, except any that an order of spins or orbitals brings, so the crystal may be unstable against one.", "The values with spin–orbit coupling rest on a further run, with no atom moved and the spins started along c. All the others leave it out.", "The hull is built from a list of measured and predicted phases of these elements, in the same method. Most of those were relaxed by a learned potential and then loosely by DFT, which in a few left the potential's cell as it was.", "In our tests the cohesive energies of 22 transition metals missed by 0.4 eV per atom on average, and a compound carries its elements' errors in proportion.", "The states at the Fermi level are averaged over about 0.1 eV.", "A label such as Ti1 counts that element's sites, in the structure's order.", "The formation energy is relative to fcc Ag, ω-Ti (lower in r²SCAN+rVV10 than its usual form) and trigonal Te.", "Our list of phases has no other structure of this formula, so none was compared."], "caution": "Some of these results are doubtful; see the notes after them.", "structure": {"cell": {"a": 6.678, "c": 20.639}, "sites": [["Ag", "3a", 0, 0, 0], ["Ti", "3b", 0, 0, 0.5], ["Ti", "6c", 0, 0, 0.1628], ["Te", "18f", 0.0028, 0.3474, 0.9143]], "relaxed_in": "r²SCAN+rVV10", "before_relaxation": {"source": "a calculated one from the Open Quantum Materials Database", "space_group": "R-3", "cell": {"a": 6.65, "c": 21.095}, "sites": [["Ag", "3a", 0, 0, 0], ["Ti", "3b", 0, 0, 0.5], ["Ti", "6c", 0, 0, 0.1614], ["Te", "18f", 0.0042, 0.3499, 0.9137]]}}, "values": {"formation_energy_eV_per_atom": -0.71, "energy_above_hull_meV_per_atom": 38, "cohesive_energy_eV_per_atom": 4.0, "band_gap_eV": 0.0, "states_at_fermi_level_per_eV_per_atom": 0.48, "unenhanced_sommerfeld_coefficient_mJ_per_K2_per_mol_of_atoms": 1.13, "density_g_per_cm3": 6.36, "volume_Å3_per_atom": 26.57, "magnetic_order": "antiferromagnetic", "kind_of_order_is_decided_in_this_method": false, "net_moment_μB_per_formula_unit": 0.0, "formation_energy_with_spin_orbit_eV_per_atom": -0.704, "band_gap_with_spin_orbit_eV": 0.0, "states_at_fermi_level_with_spin_orbit_per_eV_per_atom": 0.49, "dimensions_of_bonding": 3, "is_polar": false, "nearest_neighbours_Å": {"Ti–Te": 2.76, "Ag–Te": 2.91}, "neighbours": {"Ag": "6 Te at 2.91 Å [AgTe₆ octahedron, angles 87 to 93°]", "Ti1": "6 Te at 2.76 Å [TiTe₆ octahedron]", "Ti2": "6 Te (3 at 2.79 and 3 at 2.81 Å) [TiTe₆ octahedron, angles 85 to 93°]", "Te": "3 Ti (1 at 2.76, 1 at 2.79 and 1 at 2.81 Å) and 1 Ag at 2.91 Å"}, "shortest_distances_of_other_pairs_Å": {"Ag–Ti": 3.36, "Ti–Ti": 3.86}, "lowest_mixture_of_other_formulas": [{"formula": "TiTe2", "space_group": "P-3m1", "share_of_atoms": 0.9, "formation_energy_eV_per_atom": -0.83, "structure_is_from": "the Materials Project"}, {"formula": "Ag", "share_of_atoms": 0.1}], "energy_above_that_mixture_meV_per_atom": 38}, "notes_on_the_results": {"notes": ["Through its 6 Te, Ag shares faces with 2 Ti, and corners with 12 Ti. Through its 6 Te, Ti1 shares edges with 6 Ti, and corners with 6 Ag. Through its 6 Te, Ti2 shares a face with 1 Ag, edges with 6 Ti, and corners with 3 Ag.", "The magnetic order is undecided, since the lowest states are too close to rank with confidence. DFT often gives a metal weak moments that the real one lacks, so this one's may not be real."]}, "run_times": {"relaxation_and_ground_state": ["The learned potential PET-MAD, first guess at the structure, which DFT may not use (10 atoms): 14 s on 4 vCPUs (AMD EPYC).", "r²SCAN+rVV10 single point, 2 runs (10 atoms): 12 s (196 k-points, light settings) and 18 s (50 k-points, spin-polarised) on 4 vCPUs (AMD EPYC).", "r²SCAN+rVV10 single point, 12 runs: from 9 s (10 atoms, 196 k-points, spin-polarised, light settings) to 83 s (40 atoms, 64 k-points, spin-polarised, light settings) on 16 vCPUs (AMD EPYC), summing to 5.0 min.", "r²SCAN+rVV10 relaxation, 2 runs (10 atoms): 18 s (8×8×8 k-mesh, 4 steps) and 31 s (196 k-points, spin-polarised, 6 steps) on 16 vCPUs (AMD EPYC).", "r²SCAN+rVV10 single point, 4 runs (20 atoms, 100 k-points, spin-polarised, light settings): 1.8 to 3.1 min each on 16 vCPUs (AMD EPYC), summing to 9.1 min.", "r²SCAN+rVV10 single point with band energies (20 atoms, 256 k-points, bands at 70 k-points, spin-polarised): 84 s on 16 vCPUs (AMD EPYC).", "r²SCAN+rVV10 single point with density of states (20 atoms, 49 k-points, 392-point k-mesh for the density of states, spin-polarised): 29 s on 16 vCPUs (AMD EPYC).", "r²SCAN+rVV10+SOC single point with density of states (20 atoms, 49 k-points, 392-point k-mesh for the density of states): 66 s on 16 vCPUs (AMD EPYC).", "Together these used 4.8 vCPU-hours."]}}